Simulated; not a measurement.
{"formula": "LiLa2OsO6", "space_group": "P2_1/c", "property": "phonon spectrum", "method": {"name": "harmonic phonons by finite displacements in r²SCAN", "program": "The DFT code for the forces and phonopy 4.13 for the interpolation, with our own scripts for the force constants and sums", "known_error": "In our tests of r²SCAN on magnetic insulators, mostly with a U, the highest optical frequency at Γ, without any longitudinal shift, was typically 1% from the measured one and at worst 35% (17 crystals), and the entropy, which lacks the spins' part, up to 22% too low (4)."}, "notes": ["The force constants are from frozen waves at 8 distinct wavevectors, on a superlattice that is at least 11 Å across.", "Its magnetic state has less symmetry than its space group, as has any distortion that comes with it, which can split modes, and where it makes two kinds of one named point, the softer is listed.", "The LO–TO splitting is from Born charges and ε∞ found by perturbation theory with PBEsol+U, on the crystal as relaxed in PBEsol+U, with a U of 2.5 eV on Os, so the longitudinal modes and the highest frequency are less sure than the rest.", "The sums over the modes are given whether or not the crystal survives to each temperature, and leave out anharmonicity, thermal expansion and the spins' part.", "An instability between the calculated wavevectors could be missed, as could a weak one to a uniform strain.", "The Debye temperature is that of a Debye spectrum with the same mean frequency, and can lie far from the usual one, which rests on the sound waves.", "The dispersion's lines are in the reciprocal axes of the conventional cell, and run from Γ up to the wave that doubles the primitive cell. A point with * is interpolated, which is least sure for the lowest branches, and can make a real mode imaginary. At ζ = 0 the longitudinal modes have their shift for that direction. The moments make some equivalent directions unlike. Each line is only one of those, and its indices don't say which.", "Wavevectors q are in the reciprocal axes of the conventional cell.", "The values leave out spin–orbit coupling.", "The remaining notes are on the crystal's structure and ground state.", "With spin–orbit coupling a gap in r²SCAN is usually too narrow, so it needn't be nearer the real one than the gap without.", "The magnetic orders were compared without spin–orbit coupling, which is strong on Os, and can change which is lowest.", "r²SCAN can choose the wrong magnetic order, or give one to a crystal that really has none."], "caution": "The crystal's structure or ground state is in some doubt; see the notes after the results.", "structure": {"cell": {"a": 5.562, "b": 5.674, "c": 9.628, "beta": 125.14}, "sites": [["Li", "2a", 0, 0, 0], ["La", "4e", 0.2396, 0.0479, 0.7489], ["Os", "2d", 0.5, 0, 0.5], ["O", "4e", 0.1745, 0.1979, 0.4578], ["O", "4e", 0.2596, 0.7179, 0.455], ["O", "4e", 0.3399, 0.0208, 0.2578]], "relaxed_in": "r²SCAN", "starting_structure": "a calculated one from the Materials Project"}, "values": {"has_imaginary_modes": false, "highest_frequency_cm-1": 709, "optical_frequencies_at_gamma_cm-1": [72, 89, 95, 98, 99, 128, 134, 137, 137, 138, 142, 150, 158, 159, 164, 173, 190, 199, 239, 275, 278, 279, 280, 286, 292, 295, 305, 309, 314, 319, 322, 327, 339, 355, 359, 360, 366, 370, 382, 389, 394, 397, 428, 431, 458, 552, 554, 563, 565, 569, 571, 574, 577, 613, 638, 695, 709], "frequencies_at_zone_boundary_cm-1": {"q = (1/2, 1/2, 1/2)": [57, 57, 74, 75, 93, 94, 94, 94, 100, 100, 129, 130, 144, 144, 148, 149, 159, 159, 199, 200, 230, 231, 279, 279, 280, 280, 282, 283, 299, 300, 319, 320, 327, 327, 333, 334, 356, 358, 372, 372, 375, 377, 394, 394, 432, 433, 456, 456, 561, 562, 567, 567, 580, 582, 613, 613, 635, 635, 690, 696], "q = (0, 0, 1/2)": [57, 57, 60, 60, 96, 96, 108, 108, 115, 115, 120, 120, 144, 145, 150, 151, 176, 177, 187, 187, 211, 212, 269, 270, 285, 285, 295, 295, 302, 303, 313, 314, 323, 324, 336, 336, 359, 360, 367, 367, 389, 390, 394, 394, 441, 442, 450, 451, 553, 553, 564, 565, 573, 574, 590, 591, 656, 656, 703, 703], "q = (0, 1/2, 1/2)": [62, 63, 74, 74, 79, 80, 103, 104, 105, 105, 135, 136, 141, 141, 156, 156, 162, 162, 189, 190, 212, 213, 261, 261, 278, 280, 301, 303, 312, 313, 328, 329, 334, 336, 350, 352, 360, 360, 375, 376, 377, 377, 393, 393, 439, 439, 478, 479, 518, 519, 531, 532, 593, 594, 600, 600, 661, 661, 695, 696], "q = (1/2, 0, 0)": [66, 70, 78, 87, 92, 100, 101, 101, 101, 113, 114, 131, 141, 144, 151, 154, 158, 159, 178, 186, 201, 219, 253, 267, 276, 276, 284, 299, 299, 320, 326, 326, 327, 329, 351, 354, 362, 363, 372, 374, 376, 378, 389, 402, 436, 447, 488, 489, 514, 528, 533, 539, 584, 593, 600, 604, 657, 662, 699, 701], "q = (0, 1/2, 0)": [66, 66, 70, 71, 91, 91, 104, 104, 110, 110, 121, 121, 140, 140, 157, 157, 162, 163, 191, 193, 216, 217, 260, 260, 282, 283, 298, 298, 306, 306, 322, 322, 342, 344, 350, 351, 362, 364, 373, 374, 379, 380, 385, 386, 435, 436, 462, 462, 530, 530, 566, 567, 582, 582, 599, 600, 652, 652, 696, 696], "q = (1/2, 1/2, 0)": [66, 66, 72, 72, 89, 89, 91, 91, 104, 105, 122, 122, 148, 148, 156, 156, 162, 162, 200, 201, 213, 214, 259, 260, 284, 285, 298, 298, 304, 305, 313, 313, 324, 325, 336, 336, 368, 368, 373, 374, 378, 379, 403, 403, 436, 437, 446, 447, 546, 546, 577, 578, 587, 587, 603, 604, 641, 641, 693, 693], "q = (1/2, 0, 1/2)": [68, 68, 74, 74, 88, 88, 105, 105, 114, 114, 127, 128, 142, 142, 150, 150, 160, 161, 185, 186, 213, 214, 254, 255, 286, 288, 292, 293, 299, 299, 321, 321, 329, 329, 355, 355, 359, 360, 371, 371, 383, 383, 389, 389, 449, 450, 461, 462, 522, 522, 579, 579, 586, 587, 592, 593, 652, 652, 700, 700]}, "dispersion_cm-1": {"(ζ, 0, 0)": {"ζ = 0": [0, 0, 0, 72, 89, 95, 98, 99, 128, 134, 137, 137, 142, 149, 150, 159, 164, 173, 183, 190, 199, 239, 275, 278, 279, 280, 286, 292, 298, 308, 309, 318, 322, 327, 331, 339, 356, 360, 366, 369, 382, 389, 394, 397, 427, 431, 458, 476, 553, 554, 564, 565, 569, 574, 577, 613, 638, 649, 695, 709], "ζ = 1/4*": [52, 57, 66, 77, 90, 93, 95, 109, 116, 120, 121, 128, 142, 146, 147, 157, 162, 165, 180, 187, 201, 226, 261, 265, 277, 286, 290, 298, 304, 307, 315, 320, 322, 326, 343, 352, 357, 360, 371, 372, 383, 385, 390, 390, 438, 444, 457, 481, 530, 538, 551, 577, 578, 586, 587, 590, 652, 657, 696, 706], "ζ = 1/2": [66, 70, 78, 87, 92, 100, 101, 101, 101, 113, 114, 131, 141, 144, 151, 154, 158, 159, 178, 186, 201, 219, 253, 267, 276, 276, 284, 299, 299, 320, 326, 326, 327, 329, 351, 354, 362, 363, 372, 374, 376, 378, 389, 402, 436, 447, 488, 489, 514, 528, 533, 539, 584, 593, 600, 604, 657, 662, 699, 701]}, "(0, ζ, 0)": {"ζ = 0": [0, 0, 0, 73, 89, 95, 98, 99, 128, 134, 137, 138, 142, 145, 157, 158, 159, 173, 182, 190, 199, 239, 275, 278, 279, 280, 286, 295, 302, 305, 309, 314, 319, 327, 335, 351, 355, 359, 366, 370, 372, 389, 394, 397, 428, 429, 458, 464, 552, 563, 565, 569, 571, 574, 577, 608, 638, 641, 695, 709], "ζ = 1/4*": [39, 44, 45, 75, 91, 97, 99, 100, 123, 123, 127, 133, 143, 144, 153, 156, 162, 172, 182, 190, 204, 230, 266, 267, 279, 287, 293, 296, 305, 305, 318, 320, 327, 334, 343, 353, 359, 361, 368, 370, 373, 385, 394, 395, 431, 432, 458, 465, 543, 543, 558, 568, 569, 586, 595, 605, 644, 645, 693, 706], "ζ = 1/2": [66, 66, 70, 71, 91, 91, 104, 104, 110, 110, 121, 121, 140, 140, 157, 157, 162, 163, 191, 193, 216, 217, 260, 260, 282, 283, 298, 298, 306, 306, 322, 322, 342, 344, 350, 351, 362, 364, 373, 374, 379, 380, 385, 386, 435, 436, 462, 462, 530, 530, 566, 567, 582, 582, 599, 600, 652, 652, 696, 696]}, "(0, 0, ζ)": {"ζ = 0": [0, 0, 0, 72, 89, 95, 98, 99, 128, 134, 137, 138, 142, 150, 150, 159, 164, 173, 182, 190, 199, 239, 275, 278, 279, 280, 286, 292, 295, 308, 311, 314, 322, 327, 334, 339, 359, 360, 366, 368, 382, 389, 394, 397, 425, 431, 458, 463, 554, 554, 565, 568, 569, 574, 577, 613, 638, 650, 695, 709], "ζ = 1/4*": [31, 32, 53, 73, 79, 93, 103, 107, 122, 126, 128, 136, 141, 145, 150, 156, 167, 181, 182, 189, 201, 229, 273, 274, 280, 283, 293, 294, 295, 309, 311, 314, 322, 329, 331, 339, 359, 361, 364, 368, 385, 390, 394, 396, 430, 437, 453, 460, 553, 554, 564, 568, 571, 576, 579, 603, 648, 653, 697, 708], "ζ = 1/2": [57, 57, 60, 60, 96, 96, 108, 108, 115, 115, 120, 120, 144, 145, 150, 151, 176, 177, 187, 187, 211, 212, 269, 270, 285, 285, 295, 295, 302, 303, 313, 314, 323, 324, 336, 336, 359, 360, 367, 367, 389, 390, 394, 394, 441, 442, 450, 451, 553, 553, 564, 565, 573, 574, 590, 591, 656, 656, 703, 703]}}, "density_of_states": {"bin_width_cm-1": 40, "percent_of_modes": [0, 6, 10, 11, 6, 3, 4, 12, 9, 12, 2, 5, 0, 5, 7, 1, 3, 3]}, "mean_frequency_cm-1": 320, "mean_frequency_by_element_cm-1": {"Li": 336, "La": 126, "Os": 190, "O": 404}, "debye_temperature_of_the_mean_frequency_K": 614, "widest_gap_cm-1": 26, "branch_groups": [{"branches": 22, "range_cm-1": [0, 239], "kinetic_energy_percent": {"La": 51, "O": 26, "Os": 21}}, {"branches": 22, "range_cm-1": [252, 403], "kinetic_energy_percent": {"O": 70, "Li": 24}}, {"branches": 4, "range_cm-1": [425, 489], "kinetic_energy_percent": {"O": 91}}, {"branches": 8, "range_cm-1": [514, 613], "kinetic_energy_percent": {"O": 92}}, {"branches": 2, "range_cm-1": [635, 664], "kinetic_energy_percent": {"O": 92}}, {"branches": 2, "range_cm-1": [690, 709], "kinetic_energy_percent": {"O": 99}}], "zero_point_energy_meV_per_atom": 59.5, "vibrational_free_energy_meV_per_atom": {"50 K": 59, "100 K": 57, "200 K": 46, "298 K": 28, "600 K": -67, "1000 K": -250}, "vibrational_entropy_J_per_K_mol_atoms": {"50 K": 1.8, "100 K": 6.0, "200 K": 14.7, "298 K": 22.0, "600 K": 37.4, "1000 K": 49.6}, "isochoric_heat_capacity_J_per_K_mol_atoms": {"50 K": 3.7, "100 K": 8.9, "200 K": 16.3, "298 K": 19.9, "600 K": 23.4, "1000 K": 24.4}, "isochoric_specific_heat_at_298_K_J_per_g_K": 0.349, "mean_on_site_force_constant_N_per_m": {"Li": 48, "La": 169, "Os": 647, "O": 178}, "rms_displacement_along_one_axis_at_298_K_Å": {"Li": 0.119, "La": 0.079, "Os": 0.061, "O": 0.088}, "rms_displacement_along_one_axis_at_0_K_Å": {"Li": 0.088, "La": 0.035, "Os": 0.027, "O": 0.058}, "rms_displacement_by_axis_at_298_K_Å": {"Li": {"a": 0.121, "b": 0.124, "c": 0.113}, "La": {"a": 0.079, "b": 0.082, "c": 0.075}, "Os": {"a": 0.06, "b": 0.064, "c": 0.059}, "O": {"a": 0.087, "b": 0.091, "c": 0.087}}}, "ground_state": {"method": "r²SCAN", "program": "dft", "energy_above_hull_meV_per_atom": 0, "magnetic_order": "antiferromagnetic"}, "notes_on_the_results": {"notes": ["The optical frequencies at Γ are without the shift of the longitudinal modes, which takes none above the highest.", "The zone's boundary is listed only where a wave doubles the cell. The softest mode there has 74% of its kinetic energy on La and 17% on Os. La moves furthest.", "The forces are those of its calculated antiferromagnetic order at 0 K.", "The remaining notes are on the crystal's structure and ground state.", "The ground state's band edges weren't searched for again with spin–orbit coupling, so its gap with that may be too wide.", "Without a U, the gap in r²SCAN of a compound with moments on an open d shell can be several times too narrow."]}, "run_times": {"this_property": ["r²SCAN single point, 289 runs (spin-polarised): from 25 s (40 atoms, 4×4×4 k-mesh) to 1.9 min (80 atoms, 32 k-points) on 16 vCPUs, summing to 5.0 h.", "PBEsol+U single point, 2 runs (40 atoms, spin-polarised): 31 s (16 k-points) and 98 s (90 k-points) on 4 vCPUs.", "PBEsol+U relaxation (40 atoms, 16 k-points, spin-polarised, 6 steps): 14 s on 16 vCPUs (AMD EPYC).", "PBEsol+U single point with band energies, 2 runs (40 atoms, 90 k-points, spin-polarised): 55 s (bands at 34 k-points) and 62 s (bands at 89 k-points) on 16 vCPUs (AMD EPYC).", "PBEsol+U single point with band energies (40 atoms, 90 k-points, bands at 15 k-points, spin-polarised): 1.9 min on 4 vCPUs (Intel Xeon 6975P-C).", "PBEsol+U DFPT permittivity and Born charges with their ground state (40 atoms, 48 k-points, 4×4×4 k-mesh for the field's response in a reduced basis, spin-polarised): 7.7 min on one H100 GPU.", "phonopy, phonon spectrum and thermal properties from given force constants (20 atoms): 26 s on 4 vCPUs (Intel Xeon).", "phonopy, phonon density of states from given force constants (20 atoms): 9 s on 4 vCPUs (Intel Xeon).", "phonopy, phonon dispersion from given force constants (20 atoms): 2 s on 4 vCPUs (Intel Xeon).", "Together these used 80 vCPU-hours and 7.7 min of an H100."]}}